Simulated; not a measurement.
{"material": "amorphous SiO₂/largely crystalline HfO₂ with an oxide layer of 75% Cs and 25% Pb", "family": "dipole layers between amorphous silica and largely crystalline hafnia", "design": {"dopant": "Cs", "codopant": "Pb", "share": 25}, "added_cations_1e14_per_cm2": {"Cs": 5.44, "Pb": 1.81}, "method": "Learned potentials made this structure. NEP89 quenched the two films, and PET-MAD relaxed them, and then, with every mass set to 25 u, melted the middle of the stack at 5000 K, held it at 3200 K for 4.5 ps, cooled it to 1400 K in 9 ps and then to 100 K, and relaxed it. r²SCAN at 500 eV (PAW, Γ point, dipole correction) then relaxed it for up to 12 steps, towards 0.12 eV/Å. Atoms tagged 0 stayed where the potentials put them, and those tagged 2 moved as one body. The undoped stacks' and crystalline oxides' values were calculated beforehand in the DFT code, with the same PAW files. A threshold shift is the vacuum step of a blank, which is the same stack with a layer of HfO₂, less this stack's.", "check_against_measurements": "This method missed its check: for six elements, differences between mean shifts were 0.32 V off, where 0.25 was allowed and predicting no change gives 0.44. That supports a large change's direction, and not its size. The other quantities are unchecked. No measured shift was compared for Cs. No measured shift was compared for Pb.", "limits": "There is no silicon channel, gate metal or fixed charge, and the layer was put at the interface by hand. The potentials have no explicit long-range electrostatics. PET-MAD's energies favour large dipoles more than r²SCAN's do, so it probably exaggerates differences between layers. The slab's free faces can set its gap. The melt's height is fixed by an assumed volume for each oxide, which the added thickness mostly repeats.", "note": "This is one small glass. Its step scatters from glass to glass by 0.6 to 1.2 V, depending on the layer, so only the mean of many is a prediction. A state's shares are as the DFT code divides it among the atoms, and another division would give other shares.", "zero_of_the_shifts": "The blank only adds HfO₂ to HfO₂, which should shift nothing, yet its vacuum step lies 0.26 ± 0.05 V from that of the stack with no layer, for an unknown cause. So the zero of these shifts is unsure by about that much, and those from the blank were mostly more negative than the measured ones.", "threshold_shift_of_all_cells_V": {"mean": -2.036, "standard_error": 0.105, "cells": 127, "mean_from_the_stack_with_no_layer": -1.767}, "r2SCAN": {"vacuum_step_hafnia_less_silica_eV": 1.425, "slab_gap_eV": 2.28, "highest_filled_state_shares": {"O": 0.93, "Si": 0.0, "Hf": 0.02, "Cs": 0.03, "Pb": 0.02}, "lowest_empty_state_shares": {"O": 0.67, "Si": 0.24, "Hf": 0.0, "Cs": 0.08, "Pb": 0.01}, "threshold_shift_V": -2.839, "largest_force_left_eV_per_angstrom": 0.464, "dopants": {"Cs": {"effective_coordination_number": 3.94, "oxygen_bond_angstrom": 2.969, "share_of_its_oxygens_on_Si": 0.39, "share_of_its_oxygens_on_Hf": 0.61}, "Pb": {"effective_coordination_number": 2.93, "oxygen_bond_angstrom": 2.154, "share_of_its_oxygens_on_Si": 0.0, "share_of_its_oxygens_on_Hf": 1.0}}, "Si_O_Si_bridges": 47, "oxygens_on_one_Si": 2, "O_O_bonds": 0}, "structure_from_the_learned_potentials": {"cell_angstrom": [10.5, 10.5, 30.0], "elements": "O O O O O Si Si O Si Si Si O Si Si O O O Si O Si Si O O Si Si Si O O O O O Si O O O O O O O O Si O O O Si O O O O O O O O Si O O O Si Si O Si Si Si O Si O Si O O O O O Hf O O O Hf O Hf O O O O O O O Hf O O O Hf Hf O O O O Hf O O O O O O Hf Hf O Hf O Hf O O Hf O O Hf Hf O O Hf O Hf O Hf O Hf O Hf O O Hf O Hf O O Hf O O O O O O O Hf Hf O O Cs Cs O Cs Pb Cs Cs O Cs O Pb", "tags": "1010110000001111001011010011000100110011101000010101110010110100101101102112222212121122122122212121111111122221112221122112111222121212212112111111111111111", "positions_angstrom": [[9.727, 7.397, 10.565], [6.463, 9.793, 5.119], [8.111, 5.835, 12.118], [7.145, 3.904, 5.5], [5.24, 5.508, 11.894], [9.355, 0.755, 8.872], [5.062, 9.721, 5.957], [4.737, 3.018, 6.043], [2.286, 0.317, 6.036], [1.471, 7.931, 7.306], [6.609, 5.971, 8.392], [3.157, 4.156, 7.773], [1.704, 5.765, 13.084], [9.536, 5.914, 11.237], [1.196, 8.058, 8.898], [2.847, 4.66, 12.528], [5.326, 6.929, 8.018], [5.747, 4.28, 6.234], [2.398, 7.232, 12.774], [3.699, 2.698, 7.233], [0.246, 8.596, 10.074], [4.584, 3.361, 10.774], [3.79, 0.089, 5.4], [3.896, 4.75, 11.306], [8.681, 3.822, 6.068], [6.807, 9.943, 8.386], [9.906, 9.948, 9.682], [4.001, 8.416, 10.983], [4.597, 8.189, 5.847], [6.177, 4.528, 7.785], [0.676, 4.201, 8.412], [3.824, 2.164, 9.94], [8.748, 3.639, 7.688], [8.982, 10.395, 5.18], [0.345, 5.586, 12.118], [6.829, 5.962, 9.953], [1.889, 9.407, 6.748], [8.011, 6.479, 7.671], [9.723, 2.175, 9.625], [7.708, 0.712, 8.919], [2.18, 4.198, 9.04], [4.516, 2.015, 8.452], [4.228, 1.707, 13.459], [9.978, 0.842, 7.396], [9.97, 1.032, 5.78], [5.452, 10.163, 7.496], [8.366, 7.775, 5.357], [2.296, 2.737, 9.792], [2.732, 6.909, 7.053], [1.277, 9.01, 11.253], [0.962, 0.732, 5.172], [3.067, 9.849, 12.922], [3.782, 0.866, 10.871], [2.676, 8.59, 11.956], [9.45, 2.54, 5.421], [2.49, 1.681, 6.91], [6.43, 7.8, 11.91], [7.912, 9.303, 5.698], [5.552, 8.929, 11.139], [6.314, 9.195, 9.739], [9.066, 6.73, 6.412], [6.638, 6.261, 11.509], [4.341, 6.862, 6.708], [4.889, 5.607, 5.803], [4.164, 0.515, 12.469], [9.337, 5.275, 5.73], [9.736, 3.685, 8.958], [5.593, 10.205, 12.154], [0.046, 7.358, 6.742], [2.899, 5.272, 10.071], [9.322, 4.707, 10.151], [7.828, 9.237, 7.332], [9.687, 9.41, 23.341], [3.995, 3.734, 19.041], [1.733, 9.319, 20.882], [0.3, 0.66, 23.062], [7.019, 7.66, 24.432], [5.867, 2.41, 24.871], [4.428, 2.408, 23.352], [3.059, 9.401, 24.814], [5.025, 6.259, 16.923], [0.615, 5.91, 24.877], [1.709, 2.466, 20.943], [5.868, 5.913, 24.871], [4.101, 0.627, 19.241], [9.444, 2.395, 21.127], [7.019, 4.16, 24.437], [3.058, 5.905, 24.825], [4.264, 7.827, 19.184], [0.301, 4.158, 23.065], [9.684, 2.41, 23.344], [2.918, 7.564, 20.694], [3.022, 0.658, 22.866], [5.548, 4.158, 23.056], [3.059, 2.4, 24.83], [9.48, 7.616, 19.312], [9.686, 5.91, 23.34], [4.203, 2.391, 21.262], [0.616, 2.407, 24.881], [0.092, 2.29, 17.356], [9.302, 0.625, 19.15], [6.897, 2.457, 21.025], [9.408, 5.863, 21.245], [5.376, 2.366, 19.636], [0.227, 5.924, 19.696], [1.466, 7.499, 19.136], [0.26, 9.314, 19.411], [5.549, 7.656, 23.046], [4.43, 5.906, 23.351], [3.025, 7.646, 22.866], [8.306, 2.414, 24.809], [5.922, 6.177, 18.602], [6.591, 0.691, 19.161], [4.129, 5.855, 21.168], [1.767, 7.655, 24.451], [1.766, 4.155, 24.457], [8.275, 4.16, 22.852], [6.948, 5.975, 20.623], [8.036, 7.717, 20.686], [8.275, 0.664, 22.852], [7.016, 0.661, 24.435], [1.327, 4.261, 19.17], [2.715, 0.646, 20.766], [8.306, 9.411, 24.802], [2.862, 4.187, 20.668], [6.781, 8.061, 18.967], [8.045, 0.691, 20.727], [3.023, 4.148, 22.873], [0.616, 9.408, 24.878], [4.432, 9.406, 23.343], [9.445, 9.465, 21.156], [1.768, 0.656, 24.453], [1.632, 5.902, 21.093], [0.303, 7.661, 23.057], [7.944, 4.218, 20.732], [5.868, 9.41, 24.865], [8.307, 5.914, 24.804], [6.902, 9.452, 21.083], [8.277, 7.658, 22.85], [4.198, 9.417, 21.26], [7.671, 6.0, 17.585], [5.546, 0.66, 23.05], [0.247, 2.462, 19.431], [5.449, 9.473, 19.669], [9.309, 4.212, 19.197], [6.588, 3.952, 18.952], [7.338, 7.968, 15.795], [3.966, 4.087, 15.835], [0.291, 9.531, 17.377], [2.609, 0.773, 16.83], [8.141, 3.98, 17.268], [2.45, 7.534, 16.472], [1.185, 2.353, 13.56], [1.43, 5.412, 14.565], [7.218, 2.368, 11.716], [1.329, 0.684, 19.282], [9.33, 0.572, 16.929]]}, "structure_after_r2SCAN": {"cell_angstrom": [10.5, 10.5, 30.0], "elements": "O O O O O Si Si O Si Si Si O Si Si O O O Si O Si Si O O Si Si Si O O O O O Si O O O O O O O O Si O O O Si O O O O O O O O Si O O O Si Si O Si Si Si O Si O Si O O O O O Hf O O O Hf O Hf O O O O O O O Hf O O O Hf Hf O O O O Hf O O O O O O Hf Hf O Hf O Hf O O Hf O O Hf Hf O O Hf O Hf O Hf O Hf O Hf O O Hf O Hf O O Hf O O O O O O O Hf Hf O O Cs Cs O Cs Pb Cs Cs O Cs O Pb", "tags": "1010110000001111001011010011000100110011101000010101110010110100101101102112222212121122122122212121111111122221112221122112111222121212212112111111111111111", "positions_angstrom": [[9.703, 7.438, 10.558], [6.463, 9.793, 5.119], [8.123, 5.83, 12.104], [7.145, 3.904, 5.5], [5.235, 5.499, 11.895], [9.351, 0.776, 8.897], [5.062, 9.721, 5.957], [4.737, 3.018, 6.043], [2.286, 0.317, 6.036], [1.471, 7.931, 7.306], [6.609, 5.971, 8.392], [3.157, 4.156, 7.773], [1.688, 5.762, 13.086], [9.539, 5.942, 11.22], [1.184, 8.065, 8.88], [2.816, 4.646, 12.526], [5.326, 6.929, 8.018], [5.747, 4.28, 6.234], [2.444, 7.196, 12.747], [3.699, 2.698, 7.233], [0.251, 8.61, 10.078], [4.544, 3.348, 10.809], [3.79, 0.089, 5.4], [3.882, 4.74, 11.324], [8.681, 3.822, 6.068], [6.807, 9.943, 8.386], [9.941, 9.968, 9.668], [4.036, 8.391, 10.947], [4.597, 8.189, 5.847], [6.177, 4.528, 7.785], [0.676, 4.201, 8.412], [3.835, 2.156, 9.958], [8.748, 3.639, 7.688], [8.982, 10.395, 5.18], [0.354, 5.634, 12.081], [6.824, 5.947, 9.942], [1.889, 9.407, 6.748], [8.011, 6.479, 7.671], [9.752, 2.19, 9.607], [7.716, 0.71, 8.861], [2.176, 4.181, 9.05], [4.516, 2.015, 8.452], [4.266, 1.624, 13.47], [9.978, 0.842, 7.396], [9.97, 1.032, 5.78], [5.452, 10.163, 7.496], [8.366, 7.775, 5.357], [2.302, 2.707, 9.748], [2.732, 6.909, 7.053], [1.319, 8.971, 11.23], [0.962, 0.732, 5.172], [3.128, 9.806, 12.893], [3.763, 0.84, 10.851], [2.721, 8.554, 11.937], [9.45, 2.54, 5.421], [2.49, 1.681, 6.91], [6.459, 7.779, 11.861], [7.912, 9.303, 5.698], [5.586, 8.922, 11.125], [6.326, 9.158, 9.702], [9.066, 6.73, 6.412], [6.639, 6.231, 11.507], [4.341, 6.862, 6.708], [4.889, 5.607, 5.803], [4.204, 0.48, 12.421], [9.337, 5.275, 5.73], [9.732, 3.693, 8.975], [5.629, 10.201, 12.115], [0.046, 7.358, 6.742], [2.896, 5.26, 10.067], [9.344, 4.768, 10.109], [7.828, 9.237, 7.332], [10.72, 8.798, 22.689], [5.142, 3.25, 18.511], [2.747, 8.71, 20.235], [1.333, 0.048, 22.41], [8.052, 7.048, 23.78], [6.901, 1.798, 24.219], [5.461, 1.796, 22.7], [4.093, 8.789, 24.162], [6.007, 5.358, 16.296], [1.648, 5.298, 24.225], [2.73, 1.856, 20.266], [6.901, 5.301, 24.219], [5.152, 0.032, 18.552], [10.471, 1.801, 20.463], [8.053, 3.548, 23.785], [4.091, 5.293, 24.173], [5.278, 7.194, 18.498], [1.334, 3.546, 22.413], [10.718, 1.798, 22.692], [3.939, 6.97, 20.053], [4.055, 0.046, 22.214], [6.581, 3.546, 22.403], [4.092, 1.788, 24.178], [10.509, 6.997, 18.664], [10.719, 5.298, 22.688], [5.207, 1.748, 20.604], [1.649, 1.795, 24.229], [1.186, 1.712, 16.677], [10.368, 0.085, 18.515], [7.915, 1.815, 20.423], [10.432, 5.232, 20.57], [6.437, 1.732, 19.03], [1.261, 5.326, 19.044], [2.505, 6.901, 18.459], [1.281, 8.706, 18.798], [6.582, 7.044, 22.394], [5.464, 5.294, 22.699], [4.058, 7.034, 22.214], [9.34, 1.802, 24.157], [6.787, 5.506, 18.053], [7.668, 0.064, 18.509], [5.172, 5.274, 20.477], [2.801, 7.043, 23.799], [2.799, 3.543, 23.805], [9.309, 3.548, 22.2], [7.964, 5.312, 19.964], [9.045, 7.066, 20.032], [9.308, 0.052, 22.2], [8.049, 0.049, 23.783], [2.408, 3.674, 18.485], [3.769, 0.031, 20.108], [9.34, 8.799, 24.15], [3.897, 3.596, 20.072], [7.762, 7.404, 18.329], [9.077, 0.068, 20.105], [4.056, 3.536, 22.221], [1.65, 8.796, 24.226], [5.466, 8.794, 22.691], [10.471, 8.862, 20.465], [2.801, 0.044, 23.801], [2.656, 5.31, 20.438], [1.337, 7.049, 22.405], [9.002, 3.575, 20.104], [6.901, 8.798, 24.213], [9.341, 5.302, 24.152], [7.933, 8.825, 20.428], [9.311, 7.046, 22.198], [5.216, 8.803, 20.572], [8.636, 5.384, 17.123], [6.579, 0.048, 22.398], [1.291, 1.835, 18.819], [6.503, 8.857, 19.021], [10.376, 3.572, 18.527], [7.702, 3.233, 18.31], [8.971, 7.298, 15.435], [3.671, 3.678, 16.071], [1.186, 8.906, 16.706], [3.576, 0.17, 16.105], [9.158, 3.455, 16.677], [3.705, 7.186, 15.956], [0.98, 2.449, 13.817], [1.342, 5.425, 14.554], [6.669, 3.058, 14.254], [2.387, 0.055, 18.603], [10.312, 0.013, 16.352]]}, "run_times": ["melt and quench of 2 cells with the learned potential PET-MAD, 64 runs (157 atoms): 2,016 to 4,639 s each on 4 vCPUs (AMD EPYC, Intel Xeon).", "r²SCAN relaxation, 127 runs (157 atoms): 111 to 1,214 s each on 16 vCPUs (AMD EPYC, Intel Xeon).", "HSE06 single point, 4 runs (157 atoms): 427 to 659 s each on 16 vCPUs (AMD EPYC)."]}